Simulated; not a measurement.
{"formula": "TbRhSb", "space_group": "Pnma", "property": "plasma frequency and Fermi velocity", "method": {"name": "r²SCAN", "program": "Our DFT code and BoltzTraP2 26.3.1", "known_error": "In our tests on 28 metals, its plasma frequencies missed the measured ones by 13% in the median and were mostly too high, most of all in the magnets Fe and FeSn, at 1.7 and 2.6 times the measured."}, "notes": ["BoltzTraP2 interpolated the bands from 366 irreducible k-points. The sums over the Fermi surface are at 300 K, without spin–orbit coupling. The plasma frequency is Drude's, unscreened. All electrons are taken to have one mean free path λ, which isn't calculated. Correlations that make electrons heavier are left out.", "The remaining notes are on the crystal's structure and ground state.", "Tb is calculated as trivalent, with its 4f electrons held in the core, so their moment and levels are left out. Its PAW file is pslibrary's, regenerated with an added f projector that was set by agreement with VASP.", "The ground state's values with spin–orbit coupling are our DFT code's without it, plus the changes that VASP finds in r²SCAN, since our DFT code can't add it with our PAW files that hold 4f electrons in the core."], "caution": "The crystal's structure or ground state is in some doubt; see the notes after the results.", "structure": {"cell": {"a": 7.183, "b": 4.54, "c": 7.821}, "sites": [["Tb", "4c", 0.0096, 0.25, 0.2022], ["Rh", "4c", 0.3052, 0.25, 0.9173], ["Sb", "4c", 0.1941, 0.25, 0.5912]], "relaxed_in": "r²SCAN", "starting_structure": "a calculated one from the Materials Project"}, "values": {"plasma_frequency_eV": 3.52, "rms_fermi_velocity_1e5_m_per_s": 4.67, "resistivity_times_mean_free_path_1e-16_ohm_m2": 19.5, "lowest_plasma_frequency_eV": 2.72, "highest_plasma_frequency_eV": 4.45, "resistivity_times_mean_free_path_along_best_axis_1e-16_ohm_m2": 12.0, "resistivity_times_mean_free_path_along_worst_axis_1e-16_ohm_m2": 35.5}, "ground_state": {"method": "r²SCAN", "program": "our DFT code", "energy_above_hull_meV_per_atom": 0, "magnetic_order_without_4f_moments": "none"}, "notes_on_the_results": {"notes": ["The plasma frequency is 4.45 eV along b, 3.15 along a and 2.72 along c, with a root mean square of 3.52. On their own k-mesh, these sums have 0.46 states per eV and atom at the Fermi level.", "The resistivity times λ is 12.0 × 10⁻¹⁶ Ω m² along b, 23.6 along a and 35.5 along c, with a harmonic mean of 19.5.", "The remaining notes are on the crystal's structure and ground state.", "Learned potentials relaxed some other structures of this formula and put them higher, and DFT didn't calculate them, so one may still be lower."]}, "run_times": {"this_property": ["Our DFT code, r²SCAN single point with band energies, 5 runs (12 atoms, 200 k-points): from 13 s (bands at 63 k-points) to 24 s (bands at 320 k-points) on 16 vCPUs (AMD EPYC), summing to 1.7 min.", "BoltzTraP2, band interpolation and Boltzmann transport, 3 runs (12 atoms, 6 bands): from 4 s (63 irreducible k-points) to 7 s (366 irreducible k-points) on 4 vCPUs (AMD EPYC), summing to 16 s.", "Together these used 28 vCPU-minutes."]}}